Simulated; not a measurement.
{"film": "amorphous Ga–Zn oxide (Ga:Zn = 5:1)", "defect": "one N in place of an O", "series": "N atoms in place of O in amorphous Ga–Zn oxide (Ga:Zn = 5:1), from site to site", "method": "Plane-wave PAW DFT in our DFT code, at the one k-point (¼, ¼, ¼) and at the film's own fixed lattice. r²SCAN found the structures, with the middle of a smooth cutoff at 330 eV in the searches and then at 540 eV. HSE06, DD-PBE0 and HISS are single points at those structures, at 510 eV. DD-PBE0 has 1/ε∞ = 0.309 of exact exchange, by the film's calculated ε∞, and HISS is a double range-separated hybrid. An even number of electrons was relaxed without spin, and then tested for a lower magnetic state in r²SCAN, but not in the hybrids. \"HSE06, relaxed\" is no single point, but has each structure converged again in HSE06. At each charge DFT relaxed starting structures about the site. Where a first round of those gave a form of the wanted sort, with an even number of electrons, a learned potential proposed more. The lowest form of that sort was taken, which needn't be the lowest in the cell. Where hops were searched, it then settled, step by step, into any lower minimum that it reaches with its charge kept, either over less than 0.2 eV or, if that minimum is no hop away, by a way no higher than its lowest hop. The film wasn't annealed about it. At −1 it's the ion N³⁻ at the chosen O's site, or within 2.5 Å of it. At 0 that N has one hole, and at +1 it's bonded to a neighbouring O, wherever the two then lie. A lone N with two holes, or one that is bonded to several O, wasn't searched. A single hole counts as trapped if two atoms have at least 0.45 of its spin in r²SCAN, by Hirshfeld's moments. r²SCAN tends to spread a hole, and to distort the film too little about it. It may find none where a hybrid would, and the hybrids' single points may bind one too weakly. That, or a missed form, would make the correlation energy U too low. A formation energy has the Fermi level at the same method's conduction edge, counts N from ½N₂ and O from ½O₂ at rest, and has Kumagai and Oba's correction for a charge's images. A level (q/q′) is the Fermi level at which those charges' lowest forms tie. Unless they say otherwise, levels are counted from the same method's conduction edge in the perfect cell, with its atoms at rest, so a positive one is in the band. The valence edge is that cell's highest filled level, and a level under it means that the holes would rather be in the band. Two charges' forms may lie at different places, and what is calculated from both then includes the energy of that move. The edges are from a 2×2×2 mesh through Γ. Electrons that spread over more than a quarter of the atoms are the band's, and give no value. Atoms' charges and spins, lengths and harmonic wavenumbers are r²SCAN's, the last with all but the defect's own atoms held. A free energy adds the ideal gases, those atoms' modes and an O₂'s spin states, less the chosen O's three modes for each O of the film that those atoms include or replace, and no other change in the film's vibrations or edges. To see whether the glass itself had relaxed, each of r²SCAN's forms was undone and relaxed, which can miss a gain. A form one hop away wasn't, and may include one. It's the end of a hop that was recorded, and others may end lower. In, Ga and Zn count as bonded to O, F or N within 2.65, 2.35 and 2.5 Å, and to Cl within 0.35 more. Two anions are bonded within 2.1 Å, or 2.3 with Cl. A metal's count of O leaves out an added O₂. Its bond to O is broken or made if it passes that length by 0.15 Å on both sides. Coordinates are in Å from the middle of the defect's anions, or from the O that has most of a lone hole, as are a form's distances to the chosen site and to other forms. The film's change leaves out any atom that is added or taken out, with its bonds.", "film's_making": "The film is modelled by 8 cubic, periodic and stoichiometric cells of 174 atoms, with no surface and no hydrogen of their own. A learned potential cooled each from a melt, at 10 K/ps from 1,900 to 700 K, at no pressure. r²SCAN relaxed the cells to zero pressure, though a cube keeps a shear stress of about 1 GPa, and aged them: it put a vacancy (neutral, and +2) or a proton at each O, or a hydride beside each metal atom, relaxed, undid that and relaxed again, and kept any form that was over 0.04 eV lower with no O–O or metal–metal bond. A wider search can still find lower ones. A sputtered or ALD film isn't made so, and its structure may differ.", "known_errors": "At 30 sites of ten such defects in three compositions, r²SCAN's search was repeated with up to twice the starts and other random shakes. Of their 55 forms, 51 kept their energy within 0.05 eV. The other four differed by 0.3 to 0.5 eV (20 to 35% of r²SCAN's mean gap), two each way, so a search can miss a lower form. In cells four times as large, relaxed again in r²SCAN at the lower cutoff and with no new search, 55 formation energies moved by 0.13 eV, and 39 levels by 0.12 (root mean squares; both about 9% of that gap). Those of charged added O, of two holes and of two trapped electrons moved by up to 0.5. At the same structures, 16 r²SCAN levels differed in VASP by 0.04 eV, and 47 formation energies by 0.08 (root mean squares; 3 and 6% of that gap). From each method's conduction edge, 27 two-electron levels of added O, and of N, F or Cl in an O's place, lay on average 0.60 eV higher in r²SCAN than in the RPA with G₀W₀'s edge, and 0.42 higher in HSE06 (20 and 14% of G₀W₀'s gap). DD-PBE0's and HISS's differed from the RPA's by 2 and 4% of it (root mean squares).", "lab_check": "No energy or level of this defect in an amorphous film was compared with a measurement, so those and their trends with composition are unchecked. In crystals, the enthalpies of making Zn₃N₂, GaN and InN from their metals' oxides and N₂, with O₂ given off, were compared with measured ones, at 298 K and with r²SCAN's harmonic modes. HSE06's were 8% too low (0.39 eV for each N; a root mean square), which misses our bar of 0.2 eV, DD-PBE0's 8%, r²SCAN's 6% and HISS's 3%. HSE06's changes between metals were off by 22% of the measured changes, within our bar of 50%. In crystalline ZnO, the (0/−1) level's depth under the conduction edge was compared with a measured optical threshold. HSE06's was 45% too shallow (0.95 eV), which misses our bar of 0.3 eV, r²SCAN's 72%, DD-PBE0's 30% and HISS's 27%, though a threshold can overstate a level's depth. There HSE06 puts most of the neutral form's hole on N, as is observed. The level's change between oxides is unchecked. HSE06's gap of amorphous InGaZnO₄ is 21% under measured ones, and DD-PBE0's and HISS's are 8 to 9% over.", "cell": {"atoms": "Ga60 Zn12 O102", "side_Å": 12.8, "film's_density_g/cm³": 5.2}, "site": "cell 8, site 132 (Ga3), an O that was chosen at random, apart from its cell's others", "that_O_in_the_perfect_film": {"its_metals_(and_how_many_O_each_has)": "Ga at 1.84 Å (4 O), Ga at 1.92 Å (5 O), Ga at 1.96 Å (5 O)", "Bader_charge_e": -1.34, "electron's_potential_energy_over_the_mean_at_O_eV": 0.04, "atoms_within_3.5_Å_of_it_xyz": "O 0.00 0.00 0.00; Ga -1.07 1.09 -1.02; Ga -0.37 -0.99 1.60; Ga 1.83 -0.66 -0.20; O 1.63 -0.92 1.67; O 1.40 -1.96 -1.55; O -0.32 -2.72 0.85; O -2.15 -0.47 2.00; O -0.40 2.76 -1.06; O -2.79 1.06 -0.32; O 2.55 0.44 -1.60; Ga -0.04 -2.92 -0.96; O -1.39 0.49 -2.74"}, "cell's_gap_eV": {"r²SCAN": 2.38, "HSE06": 3.63, "DD-PBE0": 4.95, "HISS": 4.63, "HSE06, relaxed": 3.66}, "calculated_static_permittivity_in_the_correction": 11.0, "charges": [{"charge": "+1", "starting_structures": "33", "it_is": "N bonded to an O", "bonds": ["O–N at 1.522 Å"], "its_anions": [{"atom": "O", "its_metals_(and_how_many_O_each_has)": "Ga at 1.87 Å (4 O), Ga at 2.14 Å (5 O)", "Bader_charge_e": -0.91}, {"atom": "N", "its_metals_(and_how_many_O_each_has)": "Ga at 1.89 Å (3 O), Ga at 2.02 Å (4 O), Ga at 2.10 Å (4 O)", "Bader_charge_e": -0.95}], "from_the_chosen_site_Å": 1.53, "film's_change": {"furthest_move": "O by 1.30 Å", "move_over_0.5_Å": "6 O, 1 Zn and 1 Ga", "bonds_broken": "3 Ga–O and 3 Zn–O", "bonds_made": "2 Zn–O"}, "atoms_within_3.5_Å_xyz": "O -0.36 -0.51 -0.44; N 0.36 0.51 0.44; Ga 0.83 -1.91 -0.11; Ga -0.45 2.09 -0.18; Ga 0.30 -0.10 2.37; Ga 2.45 0.36 0.53; Ga -1.29 -0.02 -2.30; O 0.85 -1.84 1.75; O -0.75 1.70 -1.95; O 2.36 -1.10 -0.76; O -2.15 2.12 0.58; O 2.09 0.62 2.32; O -1.52 0.37 2.83; O -2.95 -0.51 -1.49", "its_own_atoms'_wavenumbers_cm⁻¹": [788, 737, 590, 505, 346, 267], "highest_filled_Kohn–Sham_level,_where_it's_over_the_valence_edge_and_lies_at_the_defect,_from_the_conduction_edge_eV": {"r²SCAN": -1.89, "HSE06": -2.96, "DD-PBE0": -4.24, "HISS": -3.9, "HSE06, relaxed": -2.86}, "formation_energy_eV": {"r²SCAN": 6.41, "HSE06": 6.59, "DD-PBE0": 7.23, "HISS": 7.26, "HSE06, relaxed": 6.6}, "of_which_the_images'_correction_in_r²SCAN_eV": 0.03, "to_add_for_a_free_energy_eV": {"against": "1 bar of N₂ and 0.2 bar of O₂"}}, {"charge": "0", "starting_structures": "7, of which 1 shared their charge with a band, or had no bond to hold it", "its_anions": [{"atom": "N", "its_metals_(and_how_many_O_each_has)": "Ga at 1.89 Å (3 O), Ga at 1.95 Å (4 O), Ga at 1.98 Å (4 O)", "Bader_charge_e": -1.18, "spin": 0.78}], "atoms_with_at_least_0.1_of_the_hole's_spin": [{"atom": "N", "its_metals_(and_how_many_O_each_has)": "Ga at 1.89 Å (3 O), Ga at 1.95 Å (4 O), Ga at 1.98 Å (4 O)", "Bader_charge_e": -1.18, "spin": 0.78, "is_the_defect's_own_atom": true}], "from_the_chosen_site_Å": 0.02, "film's_change": {"furthest_move": "O by 0.06 Å"}, "atoms_within_3.5_Å_xyz": "N 0.00 0.00 0.00; Ga -1.11 1.11 -1.05; Ga -0.40 -1.01 1.62; Ga 1.85 -0.68 -0.19; O 1.66 -0.96 1.71; O 1.38 -1.97 -1.55; O -0.33 -2.73 0.84; O -0.44 2.79 -1.07; O -2.21 -0.52 2.01; O -2.83 1.07 -0.33; O 2.58 0.42 -1.61; Ga -0.05 -2.94 -0.96; O -1.43 0.49 -2.76", "formation_energy_eV": {"r²SCAN": 4.64, "HSE06": 4.72, "DD-PBE0": 4.72, "HISS": 4.77, "HSE06, relaxed": 4.71}}, {"charge": "−1", "starting_structures": "20", "it_is": "a nitride ion", "its_anions": [{"atom": "N", "its_metals_(and_how_many_O_each_has)": "Ga at 1.82 Å (3 O), Ga at 1.87 Å (4 O), Ga at 1.87 Å (4 O)", "Bader_charge_e": -1.64}], "from_the_chosen_site_Å": 0.12, "film's_change": {"furthest_move": "O by 0.15 Å"}, "atoms_within_3.5_Å_xyz": "N 0.00 0.00 0.00; Ga -1.09 0.99 -1.06; Ga -0.45 -1.03 1.49; Ga 1.73 -0.67 -0.27; O 1.65 -1.10 1.66; O -0.42 -2.82 0.80; O 1.38 -2.07 -1.64; O -0.53 2.74 -1.18; O -2.86 1.02 -0.41; O -2.31 -0.63 1.92; O 2.53 0.38 -1.75; Ga -0.10 -2.95 -1.01; O -1.51 0.45 -2.82; Zn 2.31 0.48 2.55", "its_own_atoms'_wavenumbers_cm⁻¹": [880, 648, 231], "highest_filled_Kohn–Sham_level,_where_it's_over_the_valence_edge_and_lies_at_the_defect,_from_the_conduction_edge_eV": {"r²SCAN": -1.05, "HSE06": -1.98, "DD-PBE0": -3.21, "HISS": -2.81, "HSE06, relaxed": -1.99}, "formation_energy_eV": {"r²SCAN": 3.65, "HSE06": 3.4, "DD-PBE0": 2.9, "HISS": 3.17, "HSE06, relaxed": 3.38}, "of_which_the_images'_correction_in_r²SCAN_eV": 0.14, "to_add_for_a_free_energy_eV": {"against": "1 bar of N₂ and 0.2 bar of O₂"}}], "between_the_charges'_forms_in_r²SCAN_Å": {"+1 and 0": 1.5, "+1 and −1": 1.7, "0 and −1": 0.1}, "levels_from_the_conduction_edge_eV": {"(+1/−1)": {"r²SCAN": -1.38, "HSE06": -1.6, "DD-PBE0": -2.17, "HISS": -2.04, "HSE06, relaxed": -1.61}, "(+1/0)": {"r²SCAN": -1.77, "HSE06": -1.88, "DD-PBE0": -2.52, "HISS": -2.49, "HSE06, relaxed": -1.89}, "(0/−1)": {"r²SCAN": -0.99, "HSE06": -1.32, "DD-PBE0": -1.81, "HISS": -1.6, "HSE06, relaxed": -1.34}}, "those_levels_over_the_valence_edge_eV": {"(+1/−1)": {"r²SCAN": 1.01, "HSE06": 2.03, "DD-PBE0": 2.78, "HISS": 2.59, "HSE06, relaxed": 2.05}, "(+1/0)": {"r²SCAN": 0.61, "HSE06": 1.75, "DD-PBE0": 2.43, "HISS": 2.15, "HSE06, relaxed": 1.77}, "(0/−1)": {"r²SCAN": 1.4, "HSE06": 2.31, "DD-PBE0": 3.14, "HISS": 3.03, "HSE06, relaxed": 2.32}}, "correlation_energy_U,_the_second_electron's_level_less_the_first's_eV": {"r²SCAN": 0.79, "HSE06": 0.56, "DD-PBE0": 0.7, "HISS": 0.88, "HSE06, relaxed": 0.55}, "stablest_of_these_charges_at_the_conduction_edge,_before_any_hop": {"r²SCAN": "−1", "HSE06": "−1", "DD-PBE0": "−1", "HISS": "−1", "HSE06, relaxed": "−1"}, "those_methods_agree_on_it": true, "formation_energy_of_this_site's_bare_vacancy,_before_any_settling_elsewhere,_by_charge_eV": {"+2": {"r²SCAN": 4.39, "HSE06": 4.7, "DD-PBE0": 5.86, "HISS": 5.76, "HSE06, relaxed": 4.74}, "0": {"r²SCAN": 4.59, "HSE06": 4.41, "DD-PBE0": 4.51, "HISS": 4.77, "HSE06, relaxed": 4.4}}, "energy_of_filling_it_from_½N₂,_with_electrons_at_the_conduction_edge_eV": {"from charge 0 to −1": {"r²SCAN": -0.93, "HSE06": -1.01, "DD-PBE0": -1.6, "HISS": -1.6, "HSE06, relaxed": -1.03}, "from charge +2 to −1": {"r²SCAN": -0.73, "HSE06": -1.3, "DD-PBE0": -2.96, "HISS": -2.58, "HSE06, relaxed": -1.37}}, "note_on_the_runs": "A run of rough relaxations has up to four, with the time of all and the steps of the longest.", "run_times": ["rough r²SCAN relaxations of a search, in our DFT code, 32 runs (174 atoms): 65 to 1,888 s each on 4 vCPUs (AMD EPYC, Intel Xeon).", "relaxations with a learned potential, and not DFT, 2 runs (174 atoms): 4 to 7 s each on one shared H100.", "r²SCAN relaxation and single point, in our DFT code, 5 runs (174 atoms): 141 to 1,021 s each on 8 vCPUs (AMD EPYC, Intel Xeon).", "single points in HSE06, DD-PBE0, HISS, with the search for lower states, in our DFT code, 4 runs (174 atoms): 38 to 90 s each on one H100.", "HSE06 relaxation and single point, in our DFT code, 4 runs (174 atoms): 21 to 47 s each on one H100.", "r²SCAN force constants by finite differences, in our DFT code, 3 runs (174 atoms): 383 to 495 s each on 8 vCPUs (AMD EPYC, AMD EPYC 9755, Intel Xeon).", "the molecule N₂ in each method, with its modes, in our DFT code (2 atoms): 217 s on 8 vCPUs (AMD EPYC).", "the molecule O₂ in each method, in our DFT code (2 atoms): 44 s on one H200.", "single points in r²SCAN, HSE06, DD-PBE0, HISS, with the search for lower states, in our DFT code (174 atoms): 127 s on one H100.", "single points in HSE06, with the search for lower states, in our DFT code (174 atoms): 49 s on one H100."]}